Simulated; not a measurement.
{"formula": "Sr5Ga2", "space_group": "C2/c", "property": "magnetic moments under pressure", "method": {"name": "r²SCAN, from cells of slightly less and more volume with the shape and atoms relaxed, at 0 K", "program": "dft", "known_error": "In our tests of r²SCAN on three strongly magnetic metals, the net moment's fall with pressure was within 12% of the measured one in two of them, but three times too small in YFe₂, and in 29 crystals whose d ln m/d ln V was 1 or more, another meta-GGA found no magnetic order in half, and typically differed by a factor of two in the rest."}, "caution": "The crystal's structure or ground state is in some doubt; see the notes after the results.", "structure": {"cell": {"a": 18.351, "b": 7.512, "c": 8.342, "beta": 98.73}, "sites": [["Sr", "4e", 0, 0.069, 0.25], ["Sr", "8f", 0.0874, 0.385, 0.9233], ["Sr", "8f", 0.2182, 0.0728, 0.3203], ["Ga", "8f", 0.1096, 0.2161, 0.5743]], "relaxed_in": "r²SCAN", "starting_structure": "a calculated one from the Alexandria database"}, "values": {"log_moment_slope_with_log_volume": 0.54, "hydrostatic_bulk_modulus_GPa": 19.4}, "ground_state": {"method": "r²SCAN", "program": "dft", "energy_above_hull_meV_per_atom": 13, "magnetic_order": "ferrimagnetic"}, "notes_on_the_results": {"notes": ["With 2% less and more volume (steps of 0.02 in ln V), and the shape and atoms relaxed, in the same magnetic order, the pressure changes by +0.40 and −0.38 GPa, which is a bulk modulus of 19.4 GPa. Each 1% of volume changes a by 0.35%, b by 0.28% and c by 0.37%, and the angles too.", "The integral of the spin density's size, which is 0.30 μB per atom, changes by −1.08% when squeezed and by +1.07% when stretched, so d ln m/d ln V is 0.54. The net moment changes by −0.002 and +0.002 μB per formula unit.", "The remaining notes are on the crystal's structure and ground state.", "Learned potentials relaxed some other structures of this formula and put them higher, and DFT didn't calculate them, so one may still be lower.", "DFT often gives a metal weak moments that the real one lacks, so this one's may not be real."]}, "run_times": {"this_property": ["r²SCAN relaxation in a fixed cell, 9 runs (14 atoms, 162 k-points, spin-polarised): from 40 s (1 step) to 4.2 min (3 steps) on 16 vCPUs, summing to 18 min."]}}